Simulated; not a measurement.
{"formula": "Pd4InSe8", "space_group": "F-43m", "property": "plasma frequency and Fermi velocity", "method": {"name": "r²SCAN", "program": "The DFT code and BoltzTraP2 26.3.1", "known_error": "In our tests on 28 metals, its plasma frequencies missed the measured ones by 13% in the median and were mostly too high, most of all in the magnets Fe and FeSn, at 1.7 and 2.6 times the measured."}, "notes": ["BoltzTraP2 interpolated the bands from 35 irreducible k-points. The sums over the Fermi surface are at 300 K, without spin–orbit coupling. The plasma frequency is Drude's, unscreened. All electrons are taken to have one mean free path λ, which isn't calculated. Correlations that make electrons heavier are left out."], "values": {"plasma_frequency_eV": 2.91, "rms_fermi_velocity_1e5_m_per_s": 3.44, "resistivity_times_mean_free_path_1e-16_ohm_m2": 21.3}, "structure": {"cell": {"a": 10.72}, "sites": [["Pd", "16e", 0.3817, 0.3817, 0.3817], ["In", "4a", 0, 0, 0], ["Se", "16e", 0.1406, 0.1406, 0.1406], ["Se", "16e", 0.6145, 0.6145, 0.6145]], "relaxed_in": "r²SCAN", "starting_structure": "a calculated one from the Alexandria database"}, "ground_state": {"method": "r²SCAN", "program": "dft", "energy_above_hull_meV_per_atom": 85, "magnetic_order": "none"}, "notes_on_the_results": {"notes": ["On their own k-mesh, these sums have 0.65 states per eV and atom at the Fermi level."]}, "run_times": {"this_property": ["r²SCAN single point with band energies, 2 runs (13 atoms, 6×6×6 k-mesh): 49 s (bands at 16 k-points) and 65 s (bands at 35 k-points) on 4 vCPUs (Intel Xeon).", "r²SCAN single point with band energies (13 atoms, 6×6×6 k-mesh, bands at 320 k-points): 66 s on 16 vCPUs (Intel Xeon).", "BoltzTraP2, band interpolation and Boltzmann transport, 2 runs (13 atoms): 2 s (4 bands, 16 irreducible k-points) and 2 s (5 bands, 35 irreducible k-points) on 4 vCPUs (AMD EPYC).", "Together these used 25 vCPU-minutes."]}}